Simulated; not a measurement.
{"subject": "Diffusion of Zn along the Σ3 (111)[1-10] symmetric tilt boundary of Ir (fcc)", "series": ["Solutes and the host's own atoms diffusing along the Σ3 (111)[1-10] symmetric tilt boundary of Ir (fcc), in which the moving element changes", "Diffusion of Zn along grain boundaries of Ir (fcc), in which the boundary changes", "Diffusion of Zn along the Σ3 (111)[1-10] symmetric tilt boundary of metals, in which the host changes"], "method": "Plane-wave PAW r²SCAN, at a cutoff of 570 eV, with no spin–orbit coupling, zero-point energy, tunnelling or entropy. The periodic cell has 144 sites and one defect, 9.4 Å from its images. Its size is fixed, as are the atoms at its second boundary, 13.3 Å away. The perfect crystal's cell has 108 sites, and meshes that are about as dense. A learned potential proposed the defect's forms and the hops between them, some of several atoms at once, within about 4.5 Å of the boundary. An optimiser of ours then relaxed on r²SCAN's forces the forms that might be lowest, and the forms and saddles of the lowest routes, aiming at 0.03 eV/Å, on 6 k-points and with a Gaussian smearing of 0.25 eV. Those runs had no spin. Hops in which atoms pass from site to site in a ring round the cell were left out. Each relaxed hop was traced from end to end, in steps that move no atom by more than about 1 Å, so a short one may have no points but its ends and its top. No frequencies were calculated. Each energy is a single point on 30 k-points, with a search for lower electronic states, extrapolated from a smearing of 0.15 eV. There the program solves a few k-points and interpolates to the rest, and the search's trials take a coarser mesh. The other methods are such single points on r²SCAN's deciding structures, on 30 k-points, scaled to their own volume of Ir: PBEsol (330 eV, lengths × 0.9959) and RPBE (330 eV, lengths × 1.011). Lengths, charges and moments are r²SCAN's. A route is a chain of hops that carries Zn on without end, at least partly along the named direction, and its migration barrier is its highest point over that defect's lowest form. A guest and its vacancy or extra atom travel together, within about half the cell's width, so routes on which they part are left out. Each activation energy counts from the lowest state in its own cell, so where the boundary binds the mover it can have a higher one than the crystal and still carry more. An activation energy adds the cost of forming that defect from the lowest state of Zn in the same cell, with the host's atoms taken from or given to the perfect crystal.", "known_errors": "In random cases without a gap, a second search, twice as hard and on another potential, changed the easiest direction's value by 0.03 eV on average (2% of the mean value), and by over 0.1 eV in 4 of 32, and the other direction's by 0.02 eV on average (1% of the mean value), and by over 0.1 eV in 3 of 32. In tests, mostly of metals' grain boundaries, a new search in a cell of about twice the area changed the easiest direction's value by 0.15 eV on average (8% of the mean value), and by over 0.1 eV in 7 of 12, and the other direction's by 0.13 eV on average (6% of the mean value), and by over 0.1 eV in 3 of 11. One ordered boundary or interface at 0 K isn't a real one, which is more disordered and has many routes.", "lab_check": "This sort missed its lab check, of activation energies in metals. Differences between guests in one metal were off by 0.41 eV, or 148% of their measured size. Differences between metals' self-diffusion were off by 0.50 eV, or 54% of their measured size. Most guests' measurements are of the triple product, which includes segregation, and were compared with the route's top over the guest in the perfect crystal. The median of three of our higher-energy boundaries stood for a polycrystal. Each was taken in its easiest direction, though a real polycrystal needs the harder ones too.", "clean_boundary": {"method": "r²SCAN", "crystal": "fcc", "sigma": 3, "disorientation_deg": 60.0, "excess_volume_A": 0.0, "work_of_separation_J_m2": 4.87, "roomiest_hole_radius_A": 1.93, "roomiest_hole_radius_in_the_bulk_A": 1.92, "repeat_in_coincidence_cells": 1, "found_by": "A search of 3,887 trials on interatomic potentials, ranked by the learned PET-MAD, varied the grains' slide, the boundary's number of atoms and its repeat, at the crystal's composition. r²SCAN relaxed the lowest candidates, and this is the lowest of those that ended soundly, or the simplest that ties with it."}, "in_the_perfect_crystal": [{"defect": "Zn on a site", "searched": {"PET-MAD": {"starts": 5, "forms": 1}, "r²SCAN": {"forms": 1}}, "forms": [{"form": "A", "Zn": {"neighbours_A": {"Ir": [2.72, 2.72, 2.72, 2.72, 2.72, 2.72, 2.72, 2.72, 2.72, 2.72, 2.72, 2.72]}, "next_atom_beyond_those_A": 3.83, "Voronoi_volume_A3": 14.3, "from_the_nearest_Ir_site_A": 0.0, "Bader_charge_e": 0.7}, "over_the_lowest_form_eV": {"r²SCAN": 0.0}}], "lowest_form_over_the_lowest_state_of_Zn_here_eV": {"r²SCAN": 0.0, "PBEsol": 0.0, "RPBE": 0.0}}, {"defect": "Zn in place of Ir, with one Ir vacancy", "searched": {"PET-MAD": {"starts": 20, "forms": 5, "paths": 12}, "r²SCAN": {"forms": 4, "paths": 2, "further_tops_looked_at": 1}}, "forms": [{"form": "A", "Zn": {"neighbours_A": {"Ir": [2.71, 2.71, 2.71, 2.71, 2.72, 2.72, 2.73, 2.74, 2.74, 2.74, 2.75, 2.78]}, "next_atom_beyond_those_A": 3.8, "Voronoi_volume_A3": 14.4, "from_the_nearest_Ir_site_A": 0.03, "Bader_charge_e": 0.71}, "emptiest_Ir_site_before_it_was_emptied": {"neighbours_A": {"Ir": [2.72, 2.72, 2.72, 2.72, 2.72, 2.72, 2.72, 2.72, 2.72, 2.72, 2.72, 2.72]}, "next_atom_beyond_those_A": 3.84, "Voronoi_volume_A3": 14.2}, "nearest_atom_to_that_site_now_A": 2.65, "Zn_to_that_A": 5.4, "over_the_lowest_form_eV": {"r²SCAN": 0.0}}, {"form": "B", "Zn": {"neighbours_A": {"Ir": [2.66, 2.66, 2.66, 2.66, 2.71, 2.71, 2.79, 2.79, 2.79, 2.79, 2.85]}, "next_atom_beyond_those_A": 3.7, "Voronoi_volume_A3": 15.7, "from_the_nearest_Ir_site_A": 0.14, "Bader_charge_e": 0.67}, "emptiest_Ir_site_before_it_was_emptied": {"neighbours_A": {"Ir": [2.72, 2.72, 2.72, 2.72, 2.72, 2.72, 2.72, 2.72, 2.72, 2.72, 2.72, 2.72]}, "next_atom_beyond_those_A": 3.84, "Voronoi_volume_A3": 14.2}, "nearest_atom_to_that_site_now_A": 2.58, "Zn_to_that_A": 2.58, "over_the_lowest_form_eV": {"r²SCAN": 0.04}}, {"form": "C", "Zn": {"neighbours_A": {"Ir": [2.71, 2.71, 2.72, 2.72, 2.72, 2.72, 2.73, 2.73, 2.73, 2.73, 2.74, 2.74]}, "next_atom_beyond_those_A": 3.83, "Voronoi_volume_A3": 14.3, "from_the_nearest_Ir_site_A": 0.01, "Bader_charge_e": 0.69}, "emptiest_Ir_site_before_it_was_emptied": {"neighbours_A": {"Ir": [2.72, 2.72, 2.72, 2.72, 2.72, 2.72, 2.72, 2.72, 2.72, 2.72, 2.72, 2.72]}, "next_atom_beyond_those_A": 3.84, "Voronoi_volume_A3": 14.2}, "nearest_atom_to_that_site_now_A": 2.67, "Zn_to_that_A": 4.71, "over_the_lowest_form_eV": {"r²SCAN": 0.06}}], "lowest_form_over_the_lowest_state_of_Zn_here_eV": {"r²SCAN": 1.63, "PBEsol": 1.88, "RPBE": 1.54}, "main_hops": [{"hop": 1, "between_forms": ["B", "B"], "atoms_that_move_A": [["Zn", 2.44]], "Zn_at_the_top": {"neighbours_A": {"Ir": [2.44, 2.44, 2.44, 2.44]}, "next_atom_beyond_those_A": 2.99, "Voronoi_volume_A3": 17.7, "Bader_charge_e": 0.65}, "top_over_its_two_ends_eV": {"r²SCAN": [0.55, 0.55]}, "top_over_the_lowest_form_eV": {"r²SCAN": 0.59}}, {"hop": 2, "between_forms": ["B", "B"], "atoms_that_move_A": [["Ir", 2.71]], "Ir_at_the_top": {"neighbours_A": {"Ir": [2.46, 2.5, 2.52, 2.84, 2.84, 3.0, 3.01], "Zn": [2.46]}, "next_atom_beyond_those_A": 3.54, "Voronoi_volume_A3": 17.8, "Bader_charge_e": -0.02}, "top_over_its_two_ends_eV": {"r²SCAN": [2.43, 2.43]}, "top_over_the_lowest_form_eV": {"r²SCAN": 2.48}}], "lowest_route_in_any_direction": {"hops_in_a_repeat": 4, "repeat_A": 2.72, "highest_hop": 2, "migration_barrier_eV": {"r²SCAN": 2.48, "PBEsol": 2.56, "RPBE": 2.33}}}, {"defect": "Zn as an interstitial, or on a site beside an interstitial Ir atom", "not_calculated": "The learned potential put this defect's forms, and any routes that it found, over 1 eV above another's."}], "at_the_boundary": [{"defect": "Zn on a site", "searched": {"PET-MAD": {"starts": 15, "forms": 3}, "r²SCAN": {"forms": 3}}, "forms": [{"form": "A", "Zn": {"height_A": 0.0, "neighbours_A": {"Ir": [2.72, 2.72, 2.72, 2.72, 2.72, 2.72, 2.72, 2.72, 2.72, 2.72, 2.73, 2.73]}, "next_atom_beyond_those_A": 3.83, "Voronoi_volume_A3": 14.3, "from_the_nearest_Ir_site_A": 0.0, "Bader_charge_e": 0.69}, "over_the_lowest_form_eV": {"r²SCAN": 0.0}}, {"form": "B", "Zn": {"height_A": 2.22, "neighbours_A": {"Ir": [2.71, 2.71, 2.71, 2.71, 2.71, 2.71, 2.72, 2.72, 2.73, 2.73, 2.73, 2.73]}, "next_atom_beyond_those_A": 3.83, "Voronoi_volume_A3": 14.2, "from_the_nearest_Ir_site_A": 0.01, "Bader_charge_e": 0.71}, "over_the_lowest_form_eV": {"r²SCAN": 0.07}}], "lowest_form_over_the_lowest_state_of_Zn_here_eV": {"r²SCAN": 0.0, "PBEsol": 0.0, "RPBE": 0.0}}, {"defect": "Zn in place of Ir, with one Ir vacancy", "searched": {"PET-MAD": {"starts": 59, "forms": 28, "paths": 72}, "r²SCAN": {"forms": 6, "paths": 3, "further_tops_looked_at": 1}}, "forms": [{"form": "A", "Zn": {"height_A": 0.0, "neighbours_A": {"Ir": [2.64, 2.66, 2.67, 2.68, 2.7, 2.7, 2.78, 2.78, 2.79, 2.79, 2.85]}, "next_atom_beyond_those_A": 3.71, "Voronoi_volume_A3": 15.6, "from_the_nearest_Ir_site_A": 0.14, "Bader_charge_e": 0.67}, "emptiest_Ir_site_before_it_was_emptied": {"height_A": 0.0, "neighbours_A": {"Ir": [2.72, 2.72, 2.72, 2.72, 2.72, 2.72, 2.73, 2.73, 2.73, 2.73, 2.73, 2.73]}, "next_atom_beyond_those_A": 3.85, "Voronoi_volume_A3": 14.3}, "nearest_atom_to_that_site_now_A": 2.58, "Zn_to_that_A": 2.58, "over_the_lowest_form_eV": {"r²SCAN": 0.0}}], "lowest_form_over_the_lowest_state_of_Zn_here_eV": {"r²SCAN": 1.33, "PBEsol": 1.56, "RPBE": 1.25}, "main_hops": [{"hop": 1, "between_forms": ["A", "A"], "atoms_that_move_A": [["Zn", 2.44]], "Zn_at_the_top": {"height_A": 0.0, "neighbours_A": {"Ir": [2.38, 2.47, 2.47, 2.48, 2.94, 2.94, 2.94, 2.94]}, "next_atom_beyond_those_A": 3.51, "Voronoi_volume_A3": 17.5, "Bader_charge_e": 0.66}, "top_over_its_two_ends_eV": {"r²SCAN": [0.55, 0.55]}, "top_over_the_lowest_form_eV": {"r²SCAN": 0.55}}, {"hop": 2, "between_forms": ["A", "A"], "atoms_that_move_A": [["Ir", 2.66]], "Ir_at_the_top": {"height_A": 0.0, "neighbours_A": {"Ir": [2.43, 2.47, 2.47, 2.9, 2.9, 2.91, 2.91], "Zn": [2.53]}, "next_atom_beyond_those_A": 3.52, "Voronoi_volume_A3": 17.6, "Bader_charge_e": -0.02}, "top_over_its_two_ends_eV": {"r²SCAN": [2.2, 2.2]}, "top_over_the_lowest_form_eV": {"r²SCAN": 2.2}}], "lowest_route_along_[1-10]": {"hops_in_a_repeat": 4, "repeat_A": {"[1-10]": 1.36, "[11-2]": 2.35}, "highest_hop": 2, "migration_barrier_eV": {"r²SCAN": 2.2, "PBEsol": 2.3, "RPBE": 2.06}}, "lowest_route_along_[11-2]": {"hops_in_a_repeat": 4, "repeat_A": {"[1-10]": 1.36, "[11-2]": 2.35}, "highest_hop": 2, "migration_barrier_eV": {"r²SCAN": 2.2, "PBEsol": 2.3, "RPBE": 2.06}}}, {"defect": "Zn as an interstitial, or on a site beside an interstitial Ir atom", "not_calculated": "The learned potential put this defect's forms, and any routes that it found, over 1 eV above another's."}], "result": {"in the perfect crystal": {"carried_in_r²SCAN_by": "Zn in place of Ir, with one Ir vacancy", "activation_energy_eV": {"r²SCAN": 4.11, "PBEsol": 4.43, "RPBE": 3.88}}, "along [1-10]": {"carried_in_r²SCAN_by": "Zn in place of Ir, with one Ir vacancy", "activation_energy_eV": {"r²SCAN": 3.53, "PBEsol": 3.86, "RPBE": 3.31}}, "along [11-2]": {"carried_in_r²SCAN_by": "Zn in place of Ir, with one Ir vacancy", "activation_energy_eV": {"r²SCAN": 3.53, "PBEsol": 3.86, "RPBE": 3.31}}, "segregation_energy_eV_negative_if_bound": {"r²SCAN": -0.2, "PBEsol": -0.21, "RPBE": -0.19}, "easiest_top_over_the_lowest_state_in_the_perfect_crystal_eV": {"r²SCAN": 3.33, "PBEsol": 3.65, "RPBE": 3.13}, "easiest_direction_less_the_perfect_crystal_eV": {"r²SCAN": -0.57, "PBEsol": -0.58, "RPBE": -0.56}, "agreement": "The methods agree on the sign. In r²SCAN, PBEsol and RPBE the activation energy is lower along the boundary. They span 0.02 eV, or 3% of the largest.", "with_the_segregation_energy_counted": {"about": "That difference plus the segregation energy is the change in the activation energy of the flux of Zn, while it's dilute and in equilibrium with the perfect crystal. A strongly bound one soon fills its sites, and then gains less.", "easiest_direction_less_the_perfect_crystal_eV": {"r²SCAN": -0.77, "PBEsol": -0.78, "RPBE": -0.75}, "agreement": "The methods agree on the sign. In r²SCAN, PBEsol and RPBE that flux has a lower activation energy along the boundary. They span 0.03 eV, or 4% of the largest."}, "log10_rates": {"about": "The common logarithm of (kT/h) exp(−E/kT), per second, with that activation energy as E. The prefactor is assumed, and entropies and correlation are left out, so it may be off by a few powers of ten.", "at_100_C": {"easiest direction": {"r²SCAN": -34.8, "PBEsol": -39.2, "RPBE": -31.8, "spread": 7.4}, "perfect crystal": {"r²SCAN": -42.6, "PBEsol": -46.9, "RPBE": -39.5, "spread": 7.4}}, "at_400_C": {"easiest direction": {"r²SCAN": -13.3, "PBEsol": -15.8, "RPBE": -11.6, "spread": 4.2}, "perfect crystal": {"r²SCAN": -17.6, "PBEsol": -20.0, "RPBE": -15.9, "spread": 4.1}}}}, "structures": {"of": "Zn in place of Ir, with one Ir vacancy, at the boundary, relaxed in r²SCAN", "cell_A": [[8.1564, -4.7091, 0.0], [8.1564, 4.7091, 0.0], [0.0, 0.0, 26.646]], "boundary_at_z_A": 13.32, "symbols": "Ir Ir Ir Ir Ir Ir Ir Ir Ir Ir Ir Ir Ir Ir Ir Ir Ir Ir Ir Ir Ir Ir Ir Ir Ir Ir Ir Ir Ir Ir Ir Ir Ir Ir Ir Ir Ir Ir Ir Ir Ir Ir Ir Ir Ir Ir Ir Ir Ir Ir Ir Ir Ir Ir Ir Ir Ir Ir Ir Ir Ir Ir Ir Ir Ir Ir Ir Ir Ir Ir Ir Ir Ir Ir Ir Ir Ir Ir Ir Ir Ir Ir Ir Ir Ir Ir Ir Ir Ir Ir Ir Ir Ir Ir Ir Ir Ir Ir Ir Ir Ir Ir Ir Ir Ir Ir Ir Ir Ir Ir Ir Ir Ir Ir Ir Ir Ir Ir Ir Ir Ir Ir Ir Ir Ir Ir Ir Ir Ir Ir Ir Ir Ir Ir Ir Ir Ir Ir Ir Ir Ir Ir Zn", "lowest_form_A": [[0.68, 1.18, 0.0], [3.4, 1.18, 0.0], [4.76, 3.53, 0.0], [4.76, -1.18, 0.0], [6.12, 1.18, 0.0], [7.48, 3.53, 0.0], [7.48, -1.18, 0.0], [8.84, 1.18, 0.0], [10.2, 3.53, 0.0], [10.2, -1.18, 0.0], [11.56, 1.18, 0.0], [14.27, 1.18, 0.0], [2.04, 0.39, 2.23], [2.04, 1.96, 4.44], [0.68, 1.18, 6.67], [2.04, 0.39, 8.9], [2.06, 1.97, 11.1], [2.06, 1.97, 15.54], [2.04, 0.4, 17.74], [0.68, 1.18, 19.97], [2.04, 1.96, 22.2], [2.04, 0.39, 24.42], [4.76, 0.39, 2.23], [4.76, 1.96, 4.44], [3.4, 1.18, 6.67], [4.75, 0.4, 8.9], [4.74, 1.95, 11.13], [4.74, 1.95, 15.51], [4.75, 0.4, 17.75], [3.4, 1.18, 19.98], [4.76, 1.96, 22.2], [4.76, 0.39, 24.41], [6.12, 2.75, 2.24], [6.12, 4.32, 4.45], [4.75, 3.53, 6.68], [6.12, 2.75, 8.9], [6.13, 4.32, 11.11], [4.75, 3.51, 13.32], [6.13, 4.32, 15.53], [6.12, 2.75, 17.74], [4.75, 3.53, 19.97], [6.12, 4.32, 22.2], [6.12, 2.75, 24.41], [6.12, -1.96, 2.24], [6.12, -0.39, 4.45], [4.76, -1.18, 6.68], [6.11, -1.96, 8.9], [6.1, -0.38, 11.12], [4.75, -1.15, 13.32], [6.1, -0.38, 15.53], [6.11, -1.96, 17.75], [4.76, -1.18, 19.97], [6.12, -0.39, 22.2], [6.12, -1.96, 24.41], [7.48, 0.39, 2.24], [7.48, 1.96, 4.45], [6.12, 1.18, 6.67], [7.47, 0.39, 8.9], [7.47, 1.97, 11.11], [6.09, 1.17, 13.32], [7.47, 1.97, 15.54], [7.47, 0.39, 17.75], [6.12, 1.18, 19.98], [7.48, 1.96, 22.2], [7.48, 0.39, 24.41], [8.84, 2.75, 2.24], [8.84, 4.32, 4.45], [7.47, 3.53, 6.68], [8.84, 2.74, 8.9], [8.86, 4.32, 11.12], [7.47, 3.54, 13.32], [8.86, 4.32, 15.52], [8.84, 2.75, 17.75], [7.47, 3.53, 19.97], [8.84, 4.32, 22.2], [8.84, 2.75, 24.41], [8.84, -1.96, 2.23], [8.84, -0.39, 4.45], [7.48, -1.18, 6.68], [8.84, -1.96, 8.9], [8.84, -0.41, 11.11], [7.48, -1.17, 13.32], [8.84, -0.41, 15.53], [8.83, -1.96, 17.75], [7.48, -1.18, 19.97], [8.84, -0.39, 22.2], [8.84, -1.96, 24.41], [10.2, 0.39, 2.24], [10.2, 1.96, 4.44], [8.84, 1.18, 6.68], [10.2, 0.38, 8.9], [10.2, 1.96, 11.11], [8.84, 1.17, 13.32], [10.2, 1.96, 15.54], [10.2, 0.39, 17.75], [8.84, 1.18, 19.97], [10.2, 1.96, 22.2], [10.2, 0.39, 24.41], [11.56, 2.75, 2.24], [11.56, 4.32, 4.45], [10.2, 3.53, 6.66], [11.55, 2.75, 8.9], [11.54, 4.34, 11.14], [10.21, 3.51, 13.32], [11.54, 4.34, 15.5], [11.55, 2.75, 17.74], [10.2, 3.53, 19.98], [11.56, 4.32, 22.2], [11.55, 2.75, 24.41], [11.56, -1.96, 2.23], [11.56, -0.39, 4.45], [10.2, -1.18, 6.66], [11.56, -1.96, 8.89], [11.56, -0.42, 11.12], [10.21, -1.2, 13.32], [11.56, -0.42, 15.53], [11.56, -1.96, 17.76], [10.2, -1.18, 19.98], [11.56, -0.39, 22.2], [11.55, -1.96, 24.41], [12.92, 0.39, 2.24], [12.91, 1.96, 4.45], [11.56, 1.18, 6.68], [12.92, 0.39, 8.9], [12.91, 1.96, 11.11], [11.54, 1.16, 13.32], [12.91, 1.96, 15.53], [12.92, 0.39, 17.75], [11.56, 1.18, 19.96], [12.91, 1.96, 22.2], [12.91, 0.39, 24.41], [15.63, 0.39, 2.23], [15.63, 1.96, 4.45], [14.28, 1.18, 6.67], [15.64, 0.4, 8.9], [15.63, 1.96, 11.11], [14.28, 1.17, 13.32], [15.63, 1.96, 15.53], [15.64, 0.4, 17.74], [14.28, 1.18, 19.98], [15.63, 1.96, 22.2], [15.63, 0.39, 24.41], [0.82, 1.18, 13.32]], "top_of_the_easiest_route_A": [[0.68, 1.18, 0.0], [3.4, 1.18, 0.0], [4.76, 3.53, 0.0], [4.76, -1.18, 0.0], [6.12, 1.18, 0.0], [7.48, 3.53, 0.0], [7.48, -1.18, 0.0], [8.84, 1.18, 0.0], [10.2, 3.53, 0.0], [10.2, -1.18, 0.0], [11.56, 1.18, 0.0], [14.27, 1.18, 0.0], [2.04, 0.39, 2.23], [2.04, 1.96, 4.44], [0.68, 1.18, 6.66], [2.04, 0.39, 8.88], [2.0, 1.94, 11.04], [2.0, 1.94, 15.6], [2.04, 0.39, 17.76], [0.68, 1.18, 19.99], [2.04, 1.96, 22.2], [2.04, 0.39, 24.42], [4.76, 0.39, 2.23], [4.76, 1.96, 4.44], [3.4, 1.18, 6.66], [4.76, 0.4, 8.91], [4.72, 1.96, 11.17], [4.72, 1.96, 15.47], [4.76, 0.41, 17.74], [3.4, 1.18, 19.98], [4.76, 1.96, 22.2], [4.76, 0.39, 24.41], [6.12, 2.75, 2.23], [6.12, 4.32, 4.45], [4.75, 3.53, 6.67], [6.11, 2.75, 8.91], [6.16, 4.34, 11.09], [4.93, 3.63, 13.32], [6.16, 4.34, 15.55], [6.11, 2.75, 17.74], [4.76, 3.53, 19.97], [6.12, 4.32, 22.2], [6.12, 2.75, 24.41], [6.12, -1.96, 2.23], [6.12, -0.39, 4.44], [4.76, -1.18, 6.68], [6.11, -1.96, 8.89], [6.1, -0.38, 11.11], [4.78, -1.14, 13.32], [6.1, -0.39, 15.53], [6.11, -1.96, 17.76], [4.76, -1.18, 19.96], [6.11, -0.39, 22.2], [6.12, -1.96, 24.41], [7.48, 0.39, 2.23], [7.48, 1.96, 4.45], [6.12, 1.17, 6.68], [7.48, 0.39, 8.9], [7.47, 1.96, 11.11], [6.12, 1.16, 13.32], [7.47, 1.96, 15.54], [7.48, 0.39, 17.75], [6.12, 1.17, 19.96], [7.48, 1.96, 22.2], [7.47, 0.39, 24.41], [8.83, 2.75, 2.23], [8.83, 4.32, 4.44], [7.47, 3.53, 6.68], [8.84, 2.74, 8.89], [8.86, 4.3, 11.1], [7.51, 3.54, 13.32], [8.87, 4.3, 15.55], [8.84, 2.74, 17.76], [7.47, 3.53, 19.97], [8.84, 4.32, 22.2], [8.83, 2.75, 24.41], [8.84, -1.96, 2.23], [8.84, -0.39, 4.44], [7.48, -1.18, 6.66], [8.84, -1.96, 8.88], [8.84, -0.4, 11.12], [7.51, -1.14, 13.32], [8.84, -0.4, 15.52], [8.83, -1.96, 17.76], [7.47, -1.18, 19.98], [8.84, -0.39, 22.2], [8.84, -1.96, 24.42], [10.2, 0.39, 2.23], [10.19, 1.96, 4.44], [8.84, 1.18, 6.68], [10.21, 0.38, 8.91], [10.2, 1.94, 11.11], [8.88, 1.18, 13.32], [10.2, 1.94, 15.53], [10.2, 0.38, 17.74], [8.84, 1.18, 19.96], [10.19, 1.96, 22.2], [10.19, 0.39, 24.41], [11.55, 2.75, 2.23], [11.56, 4.32, 4.44], [10.2, 3.53, 6.66], [11.55, 2.75, 8.9], [11.55, 4.32, 11.12], [10.24, 3.54, 13.32], [11.55, 4.32, 15.52], [11.55, 2.75, 17.75], [10.2, 3.53, 19.98], [11.55, 4.32, 22.2], [11.55, 2.75, 24.41], [11.55, -1.96, 2.23], [11.56, -0.39, 4.44], [10.2, -1.18, 6.66], [11.55, -1.96, 8.89], [11.54, -0.42, 11.17], [10.98, -2.28, 13.32], [11.54, -0.42, 15.47], [11.55, -1.96, 17.76], [10.2, -1.18, 19.98], [11.56, -0.39, 22.2], [11.55, -1.96, 24.42], [12.91, 0.39, 2.23], [12.91, 1.96, 4.44], [11.56, 1.18, 6.68], [12.92, 0.38, 8.9], [12.91, 1.96, 11.11], [11.54, 1.19, 13.32], [12.91, 1.96, 15.54], [12.92, 0.38, 17.74], [11.56, 1.18, 19.97], [12.91, 1.96, 22.2], [12.91, 0.39, 24.41], [15.63, 0.39, 2.23], [15.63, 1.96, 4.44], [14.27, 1.17, 6.68], [15.64, 0.4, 8.88], [15.64, 1.99, 11.1], [14.3, 1.2, 13.32], [15.64, 1.99, 15.55], [15.64, 0.4, 17.76], [14.27, 1.17, 19.97], [15.63, 1.96, 22.2], [15.63, 0.39, 24.41], [0.63, 1.14, 13.32]]}, "run_times": ["search for forms and paths on the learned potential PET-MAD, 11 runs (107 to 144 atoms): 2 to 1,626 s each on 8 vCPUs (AMD EPYC, Intel Xeon).", "search for forms and paths on the learned potential PET-MAD, 2 runs (143 to 145 atoms): 641 to 896 s each on 16 vCPUs (Intel Xeon).", "force constants on the learned potential PET-MAD, from which DFT's optimiser starts, 7 runs (143 to 144 atoms): 55 to 137 s each on 8 vCPUs (AMD EPYC, Intel Xeon).", "r²SCAN relaxations of forms, paths and saddles in the DFT code, 7 runs (143 to 144 atoms): 15 to 78 s each on one H100.", "r²SCAN single point, with a search for lower electronic states, in the DFT code, 11 runs (107 to 144 atoms): 41 to 90 s each on one H100.", "PBEsol stresses of the perfect crystal, for its lattice, in the DFT code (1 atoms): 5 s on 16 vCPUs (AMD EPYC).", "PBEsol single point, with a search for lower electronic states, in the DFT code, 3 runs (143 to 144 atoms): 26 to 32 s each on one H100.", "RPBE stresses of the perfect crystal, for its lattice, in the DFT code (1 atoms): 5 s on 16 vCPUs (AMD EPYC).", "RPBE single point, with a search for lower electronic states, in the DFT code, 3 runs (143 to 144 atoms): 27 to 28 s each on one H100.", "r²SCAN single point, with a search for lower electronic states, in the DFT code, 2 runs (108 to 144 atoms): 49 to 61 s each on one H200.", "PBEsol single point, with a search for lower electronic states, in the DFT code (144 atoms): 27 s on one H200.", "RPBE single point, with a search for lower electronic states, in the DFT code (144 atoms): 25 s on one H200.", "r²SCAN relaxations of forms, paths and saddles in the DFT code, 6 runs (107 to 108 atoms): 356 to 1,026 s each on 8 vCPUs (AMD EPYC 9755, Intel Xeon).", "PBEsol single point, with a search for lower electronic states, in the DFT code, 5 runs (107 to 108 atoms): 145 to 291 s each on 8 vCPUs (AMD EPYC, Intel Xeon).", "RPBE single point, with a search for lower electronic states, in the DFT code, 5 runs (107 to 108 atoms): 153 to 405 s each on 8 vCPUs (AMD EPYC, AMD EPYC 9755, Intel Xeon)."]}